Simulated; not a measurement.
{"series": "Ions by the loss of I from GeF₄₋ₙIₙ, in the gas", "what_changes": "the number of F ligands that I replaces, n", "about": "These values are gathered from the members' own records, and the series may have further members that aren't given here. A pair of members is compared in the methods that have both. The methods disagree on it if two put it in opposite orders, each by more than any stated margin, and it's otherwise too close to tell if one is within that margin. Signs are counted likewise. A percentage is null where the mean size is within the margin. Agreement between methods doesn't show that they're right.", "quantities": [{"quantity": "the threshold at 0 K of dissociative attachment, with the electron on what is lost, in eV", "methods_and_checks": ["A threshold is the least energy that an electron has to bring for the parts at rest, with no barrier or resonance calculated, and a negative one means that the step gives out energy. Single points in PySCF, in a triple-zeta basis with diffuse functions (quadruple zeta for CCSD(T)), on ωB97X-D3(BJ) structures, with a shared spin–orbit shift and, unless the value is vertical, zero-point energy. A member may never have been made. Each ion has the lowest form that any start reached. Other isomers weren't searched for, and may lie lower. Thresholds of attachment aren't checked against measurements."], "members": [{"member": "e⁻ + GeF3I → GeF3 + I⁻", "ωB97M-V": -0.3, "PBE0-D3(BJ)": -0.24, "r²SCAN-D4": -0.32, "B2GP-PLYP-D3(BJ)": -0.15, "CCSD(T)": -0.16}, {"member": "e⁻ + GeF2I2 → GeF2I + I⁻", "ωB97M-V": -0.51, "PBE0-D3(BJ)": -0.44, "r²SCAN-D4": -0.53, "B2GP-PLYP-D3(BJ)": -0.35, "CCSD(T)": -0.39}, {"member": "e⁻ + GeFI3 → GeFI2 + I⁻", "ωB97M-V": -0.62, "PBE0-D3(BJ)": -0.57, "r²SCAN-D4": -0.69, "B2GP-PLYP-D3(BJ)": -0.47, "CCSD(T)": -0.54}, {"member": "e⁻ + GeI4 → GeI3 + I⁻", "ωB97M-V": -0.72, "PBE0-D3(BJ)": -0.69, "r²SCAN-D4": -0.84, "B2GP-PLYP-D3(BJ)": -0.58, "CCSD(T)": -0.68}], "agreement": {"margin": 0.05, "all methods": {"on_each_member's_sign": {"agree": 4, "disagree": 0}, "on_each_pair's_order": {"agree": 6, "disagree": 0}}, "PBE0-D3(BJ) against ωB97M-V": {"on_each_member's_sign": {"agree": 4, "disagree": 0}, "on_each_pair's_order": {"agree": 6, "disagree": 0}, "mean_difference": 0.0525, "mean_absolute_difference_as_percent_of_the_mean_size": 9.8, "mean_absolute_difference_in_changes_between_members_as_percent_of_their_mean_size": 9.5}, "r²SCAN-D4 against ωB97M-V": {"on_each_member's_sign": {"agree": 4, "disagree": 0}, "on_each_pair's_order": {"agree": 6, "disagree": 0}, "mean_difference": -0.0575, "mean_absolute_difference_as_percent_of_the_mean_size": 10.7, "mean_absolute_difference_in_changes_between_members_as_percent_of_their_mean_size": 25.5}, "B2GP-PLYP-D3(BJ) against ωB97M-V": {"on_each_member's_sign": {"agree": 4, "disagree": 0}, "on_each_pair's_order": {"agree": 6, "disagree": 0}, "mean_difference": 0.15, "mean_absolute_difference_as_percent_of_the_mean_size": 27.9, "mean_absolute_difference_in_changes_between_members_as_percent_of_their_mean_size": 4.4}, "CCSD(T) against ωB97M-V": {"on_each_member's_sign": {"agree": 4, "disagree": 0}, "on_each_pair's_order": {"agree": 6, "disagree": 0}, "mean_difference": 0.095, "mean_absolute_difference_as_percent_of_the_mean_size": 17.7, "mean_absolute_difference_in_changes_between_members_as_percent_of_their_mean_size": 24.8}}}, {"quantity": "the threshold at 0 K of dissociative ionisation, in eV", "methods_and_checks": ["A threshold is the least energy that an electron has to bring for the parts at rest, with no barrier or resonance calculated, and a negative one means that the step gives out energy. Single points in PySCF, in a triple-zeta basis with diffuse functions (quadruple zeta for CCSD(T)), on ωB97X-D3(BJ) structures, with a shared spin–orbit shift and, unless the value is vertical, zero-point energy. A member may never have been made. Each ion has the lowest form that any start reached. Other isomers weren't searched for, and may lie lower. The check that follows covers only the members that are marked as within it. On 16 measured thresholds of dissociative ionisation (of halomethanes, three hydrides and three carbonyls), ωB97M-V is off by a mean of 0.25 eV (2.1%), which passes the limit of 3% that was set beforehand, as do its trends."], "members": [{"member": "e⁻ + GeF3I → GeF3⁺ + I + 2 e⁻", "ωB97M-V": 12.74, "PBE0-D3(BJ)": 12.88, "r²SCAN-D4": 12.89, "B2GP-PLYP-D3(BJ)": 12.85, "CCSD(T)": 12.81}, {"member": "e⁻ + GeFI3 → GeFI2⁺ + I + 2 e⁻", "ωB97M-V": 10.41, "PBE0-D3(BJ)": 10.51, "r²SCAN-D4": 10.48, "B2GP-PLYP-D3(BJ)": 10.45, "CCSD(T)": 10.4}, {"member": "e⁻ + GeI4 → GeI3⁺ + I + 2 e⁻", "ωB97M-V": 9.85, "PBE0-D3(BJ)": 9.91, "r²SCAN-D4": 9.83, "B2GP-PLYP-D3(BJ)": 9.85, "CCSD(T)": 9.8}], "agreement": {"margin": 0.05, "all methods": {"on_each_member's_sign": {"agree": 3, "disagree": 0}, "on_each_pair's_order": {"agree": 3, "disagree": 0}}, "PBE0-D3(BJ) against ωB97M-V": {"on_each_member's_sign": {"agree": 3, "disagree": 0}, "on_each_pair's_order": {"agree": 3, "disagree": 0}, "mean_difference": 0.1, "mean_absolute_difference_as_percent_of_the_mean_size": 0.9, "mean_absolute_difference_in_changes_between_members_as_percent_of_their_mean_size": 2.8}, "r²SCAN-D4 against ωB97M-V": {"on_each_member's_sign": {"agree": 3, "disagree": 0}, "on_each_pair's_order": {"agree": 3, "disagree": 0}, "mean_difference": 0.0667, "mean_absolute_difference_as_percent_of_the_mean_size": 0.7, "mean_absolute_difference_in_changes_between_members_as_percent_of_their_mean_size": 5.9}, "B2GP-PLYP-D3(BJ) against ωB97M-V": {"on_each_member's_sign": {"agree": 3, "disagree": 0}, "on_each_pair's_order": {"agree": 3, "disagree": 0}, "mean_difference": 0.05, "mean_absolute_difference_as_percent_of_the_mean_size": 0.5, "mean_absolute_difference_in_changes_between_members_as_percent_of_their_mean_size": 3.8}, "CCSD(T) against ωB97M-V": {"on_each_member's_sign": {"agree": 3, "disagree": 0}, "on_each_pair's_order": {"agree": 3, "disagree": 0}, "mean_difference": 0.00333, "mean_absolute_difference_as_percent_of_the_mean_size": 0.4, "mean_absolute_difference_in_changes_between_members_as_percent_of_their_mean_size": 4.2}}}, {"quantity": "the threshold at 0 K of dissociative attachment, with the electron on what remains, in eV", "methods_and_checks": ["A threshold is the least energy that an electron has to bring for the parts at rest, with no barrier or resonance calculated, and a negative one means that the step gives out energy. Single points in PySCF, in a triple-zeta basis with diffuse functions (quadruple zeta for CCSD(T)), on ωB97X-D3(BJ) structures, with a shared spin–orbit shift and, unless the value is vertical, zero-point energy. A member may never have been made. Each ion has the lowest form that any start reached. Other isomers weren't searched for, and may lie lower. Thresholds of attachment aren't checked against measurements."], "members": [{"member": "e⁻ + GeF3I → GeF3⁻ + I", "ωB97M-V": -1.19, "PBE0-D3(BJ)": -0.93, "r²SCAN-D4": -0.92, "B2GP-PLYP-D3(BJ)": -0.97, "CCSD(T)": -0.99}, {"member": "e⁻ + GeFI3 → GeFI2⁻ + I", "ωB97M-V": -1.52, "PBE0-D3(BJ)": -1.28, "r²SCAN-D4": -1.34, "B2GP-PLYP-D3(BJ)": -1.27, "CCSD(T)": -1.38}, {"member": "e⁻ + GeI4 → GeI3⁻ + I", "ωB97M-V": -1.61, "PBE0-D3(BJ)": -1.39, "r²SCAN-D4": -1.47, "B2GP-PLYP-D3(BJ)": -1.36, "CCSD(T)": -1.51}], "agreement": {"margin": 0.05, "all methods": {"on_each_member's_sign": {"agree": 3, "disagree": 0}, "on_each_pair's_order": {"agree": 3, "disagree": 0}}, "PBE0-D3(BJ) against ωB97M-V": {"on_each_member's_sign": {"agree": 3, "disagree": 0}, "on_each_pair's_order": {"agree": 3, "disagree": 0}, "mean_difference": 0.24, "mean_absolute_difference_as_percent_of_the_mean_size": 16.7, "mean_absolute_difference_in_changes_between_members_as_percent_of_their_mean_size": 9.5}, "r²SCAN-D4 against ωB97M-V": {"on_each_member's_sign": {"agree": 3, "disagree": 0}, "on_each_pair's_order": {"agree": 3, "disagree": 0}, "mean_difference": 0.197, "mean_absolute_difference_as_percent_of_the_mean_size": 13.7, "mean_absolute_difference_in_changes_between_members_as_percent_of_their_mean_size": 31.0}, "B2GP-PLYP-D3(BJ) against ωB97M-V": {"on_each_member's_sign": {"agree": 3, "disagree": 0}, "on_each_pair's_order": {"agree": 3, "disagree": 0}, "mean_difference": 0.24, "mean_absolute_difference_as_percent_of_the_mean_size": 16.7, "mean_absolute_difference_in_changes_between_members_as_percent_of_their_mean_size": 7.1}, "CCSD(T) against ωB97M-V": {"on_each_member's_sign": {"agree": 3, "disagree": 0}, "on_each_pair's_order": {"agree": 3, "disagree": 0}, "mean_difference": 0.147, "mean_absolute_difference_as_percent_of_the_mean_size": 10.2, "mean_absolute_difference_in_changes_between_members_as_percent_of_their_mean_size": 23.8}}}]}